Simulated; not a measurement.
{"formula": "K2RhO3", "space_group": "P6_3/mcm", "property": "electric field gradients and quadrupole couplings", "method": {"name": "r²SCAN", "program": "dft", "known_error": "In our tests on 74 crystals, none a known magnet or with a U, 83 quadrupole couplings lay typically 10% from the measured ones, but small ones can be far off, and in four salts with nearly degenerate d orbitals Fe's Mössbauer splittings were mostly 1.6 to 3 times too large."}, "notes": ["The gradients are for atoms at rest. Vzz is the tensor's principal value of largest size. A coupling is the size of eQVzz/h, for the isotope's tabulated quadrupole moment Q (Stone, IAEA, INDC(NDS)-0833, 2021).", "The remaining notes are on the crystal's structure and ground state.", "r²SCAN can choose the wrong magnetic order, or give one to a crystal that really has none."], "caution": "The crystal's structure or ground state is in some doubt; see the notes after the results.", "values": {"sites": {"K": {"Vzz_1e21_V_per_m2": 1.92, "asymmetry": 0.0, "Vzz_axis": "along c (towards a neighbouring K)", "isotope": "39K", "quadrupole_coupling_size_MHz": 2.79, "highest_NQR_line_MHz": 1.4}, "Rh": {"Vzz_1e21_V_per_m2": -13.2, "asymmetry": 0.0}, "O": {"Vzz_1e21_V_per_m2": -6.93, "asymmetry": 0.53, "isotope": "17O", "quadrupole_coupling_size_MHz": 4.29, "highest_NQR_line_MHz": 1.23}}}, "structure": {"cell": {"a": 5.956, "c": 5.643}, "sites": [["K", "4d", "1/3", "2/3", 0], ["Rh", "2b", 0, 0, 0], ["O", "6g", 0.2454, 0, 0.25]], "relaxed_in": "r²SCAN", "starting_structure": "a guess, made by putting other elements into another crystal's structure, and relaxing or resizing it with learned potentials"}, "ground_state": {"method": "r²SCAN", "program": "dft", "energy_above_hull_meV_per_atom": 2, "magnetic_order": "antiferromagnetic"}, "notes_on_the_results": {"notes": ["The gradients are those of the magnetic state, whose order, uneven filling of the orbitals or slight distortion can give a site a gradient or an asymmetry that the structure's symmetry forbids. Where it makes a site's atoms differ, the largest is given. Vzz runs from −6.93 to −5.41 at O. An NQR line leaves out the hyperfine field of that order, which would split it.", "The remaining notes are on the crystal's structure and ground state.", "Learned potentials relaxed some other structures of this formula and put them higher, and DFT didn't calculate them, so one may still be lower.", "Without a U, the gap in r²SCAN of a compound with moments on an open d shell can be several times too narrow.", "The ground state leaves out spin–orbit coupling, which is strong on Rh, and can change or remove the moments, and with them the order and any gap."]}, "run_times": {"this_property": ["r²SCAN single point with electric field gradients (24 atoms, 500 k-points, spin-polarised): 58 s on 16 vCPUs (Intel Xeon)."]}}